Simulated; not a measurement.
{"formula": "NiMnP2O7", "space_group": "C2", "property": "surface energy and band edges", "of": {"face": "(1 1 0)", "terminations": ["O, with O at 0.13 Å and Mn at 0.47 Å beneath it as cut", "O, with O at 0.12 Å and Ni at 0.29 Å beneath it as cut"]}, "method": {"name": "r²SCAN+U (U = 2.4 eV on Ni and 1.7 eV on Mn) on a slab", "program": "dft"}, "notes": ["The cut breaks 8.4 Mn–O (2.13 to 2.45 Å) and 8.4 Ni–O (2.06 to 2.11 Å) bonds per nm², for the two new faces together.", "The slab's two sides differ, so its energy and stress are their means, and any pair of numbers is in the order of the terminations.", "With a U, the d or f electrons at a face may have several states, and no other was sought.", "The slab is bare and stoichiometric. A learned potential (PET-OMat) chose its cut.", "The remaining notes are on the crystal's structure and ground state.", "In our tests on oxides, the gap in r²SCAN with a U missed measured ones by 0.5 eV on average, and was about as often too wide as too narrow.", "r²SCAN+U can choose the wrong magnetic order, or give one to a crystal that really has none."], "caution": "Some of these results are doubtful; see the notes after them.", "values": {"mean_surface_energy_J_per_m2": null, "ionisation_energy_eV": null, "electron_affinity_eV": null}, "structure": {"cell": {"a": 6.536, "b": 8.378, "c": 4.507, "beta": 102.61}, "sites": [["Ni", "2a", 0, 0, 0], ["Mn", "2a", 0, 0.3781, 0], ["P", "4c", 0.2157, 0.6757, 0.4094], ["O", "2b", 0, 0.6331, 0.5], ["O", "4c", 0.1265, 0.1837, 0.2872], ["O", "4c", 0.2023, 0.8316, 0.2365], ["O", "4c", 0.2461, 0.5313, 0.2155]], "relaxed_in": "r²SCAN+U (U = 2.4 eV on Ni and 1.7 eV on Mn)", "starting_structure": "a calculated one from the Materials Project", "slab": {"atoms": 88, "thickness_A": 20.3, "surface_cell": {"a": 4.51, "b": 10.63, "gamma": 97.7}}}, "ground_state": {"method": "r²SCAN+U", "program": "dft", "energy_above_hull_meV_per_atom": 0, "magnetic_order": "antiferromagnetic"}, "notes_on_the_results": {"notes": ["As cut, the slab has an electric field inside, from a polar cut or from charge that passes between its sides, and it wasn't relaxed. Another termination of this face needn't have one. Such a field tilts a slab's levels, and makes its energy depend on its thickness. So its figures are unreliable, and none is given as a value."], "on_the_method": {"known_error": "None applies, since it gives no value."}}, "run_times": {"this_property": ["The learned potential PET-OMat, first guess at the structure, which DFT may not use (22 atoms): 13 s on 4 vCPUs (Intel Xeon).", "The learned potential PET-OMat, screening and relaxations of candidate slabs, 7 runs: from 8 s (at most 96 atoms) to 12 min (at most 96 atoms, 9 faces) on 16 vCPUs, summing to 34 min.", "r²SCAN+U single point, 17 runs (spin-polarised): from 10 s (22 atoms, 64 k-points) to 76 min (198 atoms, 6 k-points, cell with vacuum) on 16 vCPUs (Intel Xeon), summing to 2.8 h.", "r²SCAN+U single point, 4 runs (22 atoms, spin-polarised): from 19 s (60 k-points) to 63 s (72 k-points) on 4 vCPUs, summing to 2.9 min.", "r²SCAN+U single point (198 atoms, 30 k-points, spin-polarised, cell with vacuum): 67 min on 32 vCPUs (Intel Xeon).", "r²SCAN+U relaxation in a fixed cell, 6 runs (4 k-points, spin-polarised, cell with vacuum): from 2.0 min (88 atoms, 7 steps) to 20 min (198 atoms, 8 steps) on 16 vCPUs (Intel Xeon), summing to 42 min.", "r²SCAN+U single point with band energies, 3 runs (spin-polarised, cell with vacuum): from 13 min (132 atoms, 9 k-points, bands at 17 k-points) to 35 min (198 atoms, 6 k-points, bands at 14 k-points) on 16 vCPUs (Intel Xeon), summing to 61 min.", "r²SCAN+U single point with band energies, 2 runs (22 atoms, bands at 1 k-point, spin-polarised): 23 s (24 k-points) and 45 s (45 k-points) on 4 vCPUs (Intel Xeon).", "HSE06 single point with band energies (22 atoms, 24 k-points, bands at 4 k-points, spin-polarised): 81 s on 16 vCPUs (Intel Xeon).", "HSE06 single point (88 atoms, 4 k-points, spin-polarised, cell with vacuum): 9.9 min on 16 vCPUs (Intel Xeon).", "Together these used 120 vCPU-hours.", "These runs were for 6 cuts of its faces together."]}}